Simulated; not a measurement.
{"material": "amorphous Si₈₂Al₁₈ oxide", "nominal_atomic_percent": {"Al": 6.19, "O": 65.64, "Si": 28.18}, "how_its_cells_were_made": "The learned potential PET-MAD-S 1.6 cooled 6 melts of about 99 atoms (starting temperature 3800 to 4400 K) at 83 to 97 K/ps, with its pressure corrected to DFT's, to 45% of their starting temperature, and then to 300 K in a few ps. VASP, in r²SCAN+rVV10 without spin, then relaxed each glass's atoms and volume at 0 K. Springs kept the hot anions from pairing. So fast a quench leaves more disorder than a real glass has, and the composition may really crystallise or unmix.", "cell": "Number 5 of 6. One cell's values scatter about the glass's.", "atoms_in_the_cell": {"Al": 6, "O": 65, "Si": 28}, "structure": {"method": "A learned potential's quench, last relaxed in r²SCAN+rVV10 by our DFT code.", "cubic_cell_side_angstrom": 11.166, "positions_angstrom": {"Al": [[1.28, 3.81, 8.93], [0.96, 9.56, 9.41], [0.45, 1.13, 8.75], [1.18, 5.16, 11.14], [7.68, 1.33, 6.44], [7.6, 9.73, 6.82]], "O": [[1.28, 6.78, 0.54], [0.3, 3.85, 0.61], [9.28, 6.59, 4.18], [2.27, 3.43, 3.56], [10.79, 2.7, 8.94], [8.87, 7.55, 1.73], [6.53, 9.08, 5.66], [2.71, 0.49, 11.15], [4.05, 2.66, 10.73], [3.38, 7.99, 1.64], [11.01, 10.74, 4.84], [4.42, 10.29, 7.2], [9.81, 6.57, 7.69], [1.72, 9.29, 11.11], [5.55, 4.17, 0.77], [4.23, 4.59, 6.15], [2.59, 8.64, 6.54], [4.72, 5.38, 10.1], [11.01, 2.61, 2.88], [9.16, 9.2, 3.79], [8.91, 4.51, 8.97], [0.28, 7.73, 5.84], [8.9, 0.26, 0.41], [2.12, 8.26, 3.97], [5.75, 10.02, 9.56], [9.43, 8.98, 6.42], [7.02, 3.39, 2.86], [5.03, 6.97, 5.15], [0.01, 0.54, 7.22], [1.96, 1.99, 9.16], [0.77, 2.09, 5.23], [3.46, 6.31, 7.95], [1.86, 4.21, 7.36], [2.13, 10.41, 8.49], [2.62, 10.3, 2.32], [3.33, 7.62, 10.16], [8.29, 2.09, 9.86], [9.81, 4.89, 2.36], [2.44, 4.46, 10.15], [7.41, 8.37, 10.86], [4.65, 9.1, 3.7], [0.09, 8.51, 8.42], [6.7, 1.74, 0.88], [4.53, 2.59, 2.49], [2.23, 0.01, 5.94], [6.9, 2.21, 5.21], [8.47, 11.03, 5.73], [6.71, 0.19, 7.48], [9.13, 2.75, 1.05], [7.76, 8.92, 8.33], [2.31, 6.18, 5.63], [5.66, 7.48, 8.97], [0.32, 11.05, 1.2], [9.39, 6.7, 10.38], [0.11, 4.65, 4.52], [4.33, 5.05, 3.53], [6.95, 7.75, 3.47], [8.85, 3.95, 4.65], [0.22, 5.27, 9.49], [11.08, 11.0, 9.88], [10.0, 9.11, 0.01], [4.43, 0.98, 8.97], [6.52, 4.85, 4.99], [8.7, 2.34, 7.35], [3.1, 4.56, 1.29]], "Si": [[10.5, 7.92, 7.14], [9.6, 10.01, 5.09], [9.88, 5.79, 9.13], [0.76, 3.21, 4.08], [1.89, 10.68, 0.95], [4.06, 4.26, 11.08], [7.29, 3.55, 4.44], [10.37, 3.52, 1.69], [8.89, 7.91, 0.16], [3.55, 3.89, 2.72], [2.83, 10.14, 7.04], [3.23, 8.91, 2.98], [9.14, 2.92, 8.75], [5.81, 8.25, 4.53], [5.34, 10.99, 8.33], [5.01, 5.37, 4.96], [6.66, 8.66, 9.45], [1.85, 7.7, 5.47], [8.55, 7.75, 3.29], [2.47, 7.79, 0.33], [3.3, 1.5, 10.0], [10.28, 10.68, 0.16], [8.19, 1.73, 0.27], [4.31, 6.66, 9.26], [0.72, 0.59, 5.79], [9.79, 5.07, 3.97], [5.96, 2.95, 1.73], [2.92, 5.27, 6.83]]}}, "density": {"method": "The volume that VASP's r²SCAN+rVV10 gave after the learned potential's quench.", "known_error": "It was 4% from the measured density (root mean square) in 45 oxide glasses and dense films.", "g_per_cm3": 2.37}, "thermal_conductivity": {"method": "Calculated by the harmonic theory of Allen and Feldman, in r²SCAN+rVV10 without spin, by our plane-wave PAW DFT code. That relaxed the cell's atoms again at its volume, to 0.003 eV/Å, and found its force constants by perturbation theory, at 500 eV and Γ. They were interpolated to 4×4×4 wavevectors, with the long-ranged forces of the Born charges. A mode's diffusivity sums its couplings to the others by the heat flux, and we gave that sum's delta function a Gaussian's standard deviation of 1.5 meV, which is four spacings of the lower half of the modes. The modes have Bose–Einstein statistics, and the structure is frozen at every temperature. Anharmonicity, the long free paths of sound waves, any electrons' heat and a film's interfaces are left out.", "known_error": "It usually reads low, and it failed its check on films. For about 55 bulk oxide glasses at room temperature, it gave a median 0.8 of the measured value, and 0.65 to 1.1 for eight in ten. About a quarter of those were measured as diffusivities, which we multiplied by our own heat capacities. For 19 oxide and nitride films the median was 0.8 too, but that range was 0.5 to 1.6, and it predicted the changes between one laboratory's films no better than assuming none. In–Zn and In–Ga–Zn oxides read 0.45 to 0.75, and no oxide of Hf or Zr could be checked. Other temperatures are nearly unchecked, and the cold values can be much lower still, as Si₃N₄'s was at 100 K.", "at_300_k_w_per_m_k": 0.971, "along_x_y_and_z_at_300_k_w_per_m_k": [0.975, 0.937, 1.0], "by_temperature_w_per_m_k": {"100 K": 0.464, "150 K": 0.657, "200 K": 0.794, "250 K": 0.895, "300 K": 0.971, "400 K": 1.08, "500 K": 1.14, "600 K": 1.19}}, "dielectric_response": {"method": "Perturbation theory in r²SCAN+rVV10 by our DFT code, on a shifted 2×2×2 mesh, with the ions' part from the harmonic modes at Γ. One soft mode can dominate that part in a cell.", "known_error": "These weren't themselves checked against measurements. In 356 oxide cells both constants were a median 2% above those of a method in VASP, whose static constant erred by about 25% against measured oxides. That one was 1.6 to 1.8 times too high for five of nine films with much La or Zr, and only 0.4 to 0.6 of the four highest measured constants, those of Nb₂O₅, SrTa₂O₆, LaLuO₃ and a bismuth borate.", "electronic_dielectric_constant": 2.24, "static_dielectric_constant": 4.69, "mean_born_charges_e": {"Al": 2.71, "O": -1.64, "Si": 3.23}}, "run_times": ["r²SCAN+rVV10 relaxation, perturbation theory with a field and Allen–Feldman sums in our DFT code (99 atoms): 404 s on 16 vCPUs (AMD EPYC)."]}